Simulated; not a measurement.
{"formula": "BaN4", "space_group": "P-1", "property": "optical response and colour of a metal", "method": {"name": "r²SCAN", "program": "dft", "known_error": "In our tests on 21 metals, its reflectance near 633 nm missed the measured one by 4 percentage points in the median, but by 19 to 28 in copper, TiN and AuAl₂, and in an earlier test by 38 in VN."}, "notes": ["The spectrum is that of independent particles, without local fields or spin–orbit coupling. The free electrons' damping isn't calculated, but taken as 0.1 eV. The transitions between bands are smeared by 0.1 eV, and their lifetimes, which would smooth peaks and dips, are left out.", "A reflectance is a flat surface's at normal incidence, and the colour is that of its mirror reflection in daylight. They and ε are means over polarisations. The film is free-standing and has that mean ε, and the sunlight is AM1.5G. The sphere is far smaller than the wavelength, and a value for a range is a mean over photon energy. The dip is the lowest clear local minimum from 390 to 750 nm, and its place is only rough.", "The lowest plasmon is taken as the first energy at which ε₁ rises through zero with an ε₂ under 2, or under 5 if that zero is sharp. The strongest peak of energy loss can lie far higher."], "structure": {"cell": {"a": 4.297, "b": 4.983, "c": 8.232, "alpha": 101.27, "beta": 98.29, "gamma": 102.67}, "sites": [["Ba", "2i", 0.0556, 0.137, 0.2859], ["N", "2i", 0.024, 0.4263, 0.9447], ["N", "2i", 0.2967, 0.7283, 0.47], ["N", "2i", 0.4371, 0.0472, 0.0522], ["N", "2i", 0.4866, 0.7397, 0.3809]], "relaxed_in": "r²SCAN", "starting_structure": "a calculated one from the Alexandria database"}, "values": {"unscreened_plasma_energy_of_free_electrons_eV": 2.61, "least_unscreened_plasma_energy_over_polarisations_eV": 1.71, "polarisation_of_plasmon_and_onset": "in the direction in which the crystal conducts best", "lowest_plasmon_eV": 3.08, "interband_onset_eV": null, "width_of_clear_window_above_plasmon_eV": 1.55, "reflectance_percent": {"450 nm": 31, "550 nm": 54, "633 nm": 54, "650 nm": 53}, "permittivity_at_633_nm": {"ε1": -3.2, "ε2": 3.5}, "dip_in_reflectance": {"wavelength_nm": 410, "reflectance_percent": 23}, "interband_ε2": {"0.5 eV": 37, "0.75 eV": 25, "1 eV": 14, "1.25 eV": 9.0, "1.5 eV": 4.9, "2 eV": 3.3, "3 eV": 0.67, "5 eV": 1.1}, "plasmonic_quality_−ε1/ε2_at_633_nm": 0.91, "colour_CIELAB": {"L*": 78, "a*": -5, "b*": 23, "C*": 24}, "sunlight_absorbed_by_an_opaque_piece_percent": 43, "daylight_through_a_10_nm_film_percent": 78, "width_of_hyperbolic_range_eV": 0.7, "absorption_of_a_small_sphere_in_water_um2_per_um3": {"400 to 700 nm": 55, "700 to 1350 nm": 19}, "mean_interband_ε2_from_800_to_2500_nm": 17}, "ground_state": {"method": "r²SCAN", "program": "dft", "energy_above_hull_meV_per_atom": 21, "magnetic_order": "none"}, "notes_on_the_results": {"notes": ["The free electrons' plasma energy is 2.61 eV (3.4 at 23° from a, 2.4 at 15° from b and 1.7 at 16° from c). The plasmon is given for light polarised in the direction in which the crystal conducts best. With the transitions between bands, the lowest plasmon lies at 3.08 eV, where that polarisation's ε₁ rises through zero and ε₂, with the free electrons' part, is 0.13.", "Up to 8 eV, the mean ε₂ of the transitions between bands has a local peak of 1.1 at 5.0 eV. For light polarised in the direction in which the crystal conducts best, the ε₂ of the transitions between bands is already over 1 at 0.3 eV, the lowest energy that is looked at, so no onset is given. But it falls under 1 higher up. Counting only energies below 5 eV, it stays there longest from 2.50 eV, and that stretch ends at 4.63 eV. It stays under 1 from the plasmon up to 4.63 eV, which is a clear window of 1.55 eV.", "At 633 nm, by axis, ε is −5.0 + 4.1i at 42° from b, −2.7 + 3.4i at 40° from a and −2.0 + 3.1i at 41° from c. Depending on the polarisation, the reflectance runs from 47 to 61%, a contrast of 14 points.", "Between 0.5 and 5 eV, a small sphere of it in water absorbs with its most prominent peak at 2.30 eV, where its cross-section for each volume is 74 μm² per μm³ and ε is −3.6 + 2.3i for the polarisation that absorbs most. The sphere's plasmon needs ε₁ near −3.5 and a small ε₂.", "From 2.92 eV to 3.62 eV the crystal is hyperbolic: ε₁ is negative for one polarisation and positive for another, and in both larger in size than ε₂. The loss matters least at 3.40 eV, where ε is −0.61 + 0.06i at 34° from b and 1.4 + 0.04i at 37° from a. Its lower end is set by the positive ε₁, and just beyond it ε is 0.27 + 0.28i at 21° from a. Its upper end is set by the negative ε₁, and just beyond it ε is −0.01 + 0.03i at 33° from b."]}, "run_times": {"this_property": ["r²SCAN single point with independent-particle optics (10 atoms, 400 k-points, 60 empty bands): 16 min on 16 vCPUs (AMD EPYC)."]}}